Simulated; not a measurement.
{"formula": "Nb12MoSn3", "space_group": "Pmmm", "property": "relaxed structure and formation energy", "method": {"name": "r²SCAN", "program": "dft", "known_error": "On alloys and other crystals with few anions or none in our tests, it missed measured formation enthalpies by 0.05 eV per atom and volumes by 1.5% on average. Its competing phases and elements may have used any of our builds. Put on one zero, their energies agreed within 0.13 meV per atom in nine of ten, but about one magnetic run in fifty ended in another state."}, "notes": ["A learned potential took the relaxation's first steps, and DFT finished it. No distortion of lower symmetry was looked for, except any that an order of spins or orbitals brings, so the crystal may be unstable against one.", "The values with spin–orbit coupling rest on a further run, with no atom moved. All the others leave it out.", "The hull is built from a list of measured and predicted phases of these elements, in the same method. Most of those were relaxed by a learned potential and then loosely by DFT, which in a few left the potential's cell as it was.", "In our tests the cohesive energies of 22 transition metals missed by 0.4 eV per atom on average, and a compound carries its elements' errors in proportion.", "The states at the Fermi level are averaged over about 0.1 eV.", "A label such as Nb1 counts that element's sites, in the structure's order.", "The formation energy is relative to bcc Nb, bcc Mo and grey Sn.", "Our list of phases has no other structure of this formula, so none was compared.", "r²SCAN puts grey tin, the reference for Sn, about 0.1 eV per atom too far below white tin, the metal (against the real difference in Mehl et al., arXiv:2010.07168). So a metal's formation energy can be about 0.1 eV too high for each Sn atom, as our fit to measured intermetallics also finds, with a wide scatter. That changes its energy above the hull only where elemental Sn is a competing phase."], "values": {"formation_energy_eV_per_atom": -0.193, "energy_above_hull_meV_per_atom": 0, "cohesive_energy_eV_per_atom": 5.98, "band_gap_eV": 0.0, "states_at_fermi_level_per_eV_per_atom": 0.82, "unenhanced_sommerfeld_coefficient_mJ_per_K2_per_mol_of_atoms": 1.94, "density_g_per_cm3": 8.85, "volume_Å3_per_atom": 18.37, "magnetic_order": "none", "formation_energy_with_spin_orbit_eV_per_atom": -0.194, "band_gap_with_spin_orbit_eV": 0.0, "states_at_fermi_level_with_spin_orbit_per_eV_per_atom": 0.83, "dimensions_of_bonding": 3, "is_polar": false, "nearest_neighbours_Å": {"Nb–Nb": 2.48, "Nb–Mo": 2.87, "Nb–Sn": 2.94}, "neighbours": {"Nb1 and Nb3": "10 Nb (2 at 2.48 to 2.73 and 8 at 3.17 to 3.22 Å), 2 Mo at 2.91 to 2.93 Å and 2 Sn at 2.97 to 2.99 Å", "Nb2 and Nb4": "10 Nb (2 at 2.63 to 2.71 and 8 at 3.23 to 3.30 Å) and 4 Sn at 2.94 to 2.96 Å", "Nb5": "10 Nb (2 at 2.56 to 2.72 and 8 at 3.17 to 3.30 Å), 1 Mo at 2.87 Å and 3 Sn (2 at 2.97 and 1 at 2.99 Å)", "Mo": "12 Nb (4 at 2.87, 4 at 2.91 and 4 at 2.93 Å) [distorted icosahedron]", "Sn1 and Sn2": "12 Nb at 2.94 to 2.99 Å [icosahedron]"}, "lowest_mixture_of_other_formulas": [{"formula": "Nb3Sn", "space_group": "Pm-3n", "share_of_atoms": 0.75, "formation_energy_eV_per_atom": -0.226, "structure_is_from": "the Materials Project"}, {"formula": "Nb2Mo", "space_group": "I4/mmm", "share_of_atoms": 0.188, "formation_energy_eV_per_atom": -0.1, "structure_is_from": "Alexandria"}, {"formula": "Nb", "share_of_atoms": 0.062}], "energy_above_that_mixture_meV_per_atom": -5}, "structure": {"cell": {"a": 5.273, "b": 5.287, "c": 10.543}, "sites": [["Nb", "2i", 0.2588, 0, 0], ["Nb", "2j", 0.249, 0, 0.5], ["Nb", "2r", 0, 0.5, 0.1175], ["Nb", "2r", 0, 0.5, 0.3715], ["Nb", "4v", 0.5, 0.2575, 0.2434], ["Mo", "1f", 0.5, 0.5, 0], ["Sn", "1h", 0.5, 0.5, 0.5], ["Sn", "2q", 0, 0, 0.25]], "relaxed_in": "r²SCAN", "before_relaxation": {"source": "a calculated one from the Alexandria database", "space_group": "Pmmm", "cell": {"a": 5.303, "b": 5.312, "c": 10.584}, "sites": [["Nb", "2i", 0.2575, 0, 0], ["Nb", "2j", 0.2485, 0, 0.5], ["Nb", "2r", 0, 0.5, 0.1189], ["Nb", "2r", 0, 0.5, 0.3719], ["Nb", "4v", 0.5, 0.256, 0.2433], ["Mo", "1f", 0.5, 0.5, 0], ["Sn", "1h", 0.5, 0.5, 0.5], ["Sn", "2q", 0, 0, 0.2504]]}}, "notes_on_the_results": {"notes": ["The relaxed crystal is itself among the listed phases, one from Alexandria.", "No lower state came from starting with parallel or opposed spins."]}, "run_times": {"relaxation_and_ground_state": ["The learned potential PET-MAD, first guess at the structure, which DFT may not use (16 atoms): 12 s on 4 vCPUs (AMD EPYC).", "r²SCAN single point, 2 runs (16 atoms): 15 s (144 k-points, light settings) and 23 s (36 k-points, spin-polarised) on 4 vCPUs (AMD EPYC).", "r²SCAN single point, 10 runs (16 atoms): from 11 s to 37 s (both of those: 144 k-points, spin-polarised, light settings) on 16 vCPUs (AMD EPYC), summing to 2.7 min.", "r²SCAN relaxation (16 atoms, 144 k-points, 6 steps): 16 s on 16 vCPUs (AMD EPYC).", "r²SCAN single point with band energies (16 atoms, 144 k-points, bands at 162 k-points): 18 s on 16 vCPUs (AMD EPYC).", "r²SCAN single point with density of states (16 atoms, 64 k-points, 512-point k-mesh for the density of states): 14 s on 16 vCPUs (AMD EPYC).", "r²SCAN+SOC single point with density of states (16 atoms, 64 k-points, 512-point k-mesh for the density of states): 48 s on 16 vCPUs (AMD EPYC).", "Together these used 72 vCPU-minutes."]}}